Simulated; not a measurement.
{"formula": "Pd4PtAgAu2", "space_group": "P4/mmm", "property": "Mössbauer parameters", "of": {"nucleus": "197Au"}, "method": {"name": "r²SCAN", "program": "dft", "known_error": "Those of linear gold(I) were 11 to 38% too small, and those of square-planar gold(III) up to 1.9 mm/s off, most of all where the measured one is near zero. These runs use the DFT code's usual PAW data, as the ground state did."}, "notes": ["The hyperfine field rests on the calculated magnetic order, leaves out its orbital and dipolar parts, which can be as large, and isn't given as a value. It has hardly been tested at this nucleus, and may be several times off.", "Spin–orbit coupling is left out, which can move the gradients at and beside Pt and Au. In our tests it moved some heavy elements' by next to nothing, and Bi's in Bi₂Se₃ by over half.", "The gradients are those of the magnetic state, whose order, uneven filling of the orbitals or slight distortion can give a site a gradient or an asymmetry that the structure's symmetry forbids."], "caution": "Some of these results are doubtful; see the notes after them.", "structure": {"cell": {"a": 4, "c": 7.918}, "sites": [["Pd", "4i", 0, 0.5, 0.2464], ["Pt", "1a", 0, 0, 0], ["Ag", "1d", 0.5, 0.5, 0.5], ["Au", "1b", 0, 0, 0.5], ["Au", "1c", 0.5, 0.5, 0]], "relaxed_in": "r²SCAN", "starting_structure": "a calculated one from the Alexandria database"}, "values": {"sites": {"Au1": {"isomer_shift_mm_per_s": null, "quadrupole_splitting_mm_per_s": -0.29, "Vzz_1e21_V_per_m2": -2.71, "asymmetry": 0, "Vzz_axis": "along c", "contact_hyperfine_field_T": null}, "Au2": {"isomer_shift_mm_per_s": null, "quadrupole_splitting_mm_per_s": 0.07, "contact_hyperfine_field_T": null}}}, "ground_state": {"method": "r²SCAN", "program": "dft", "energy_above_hull_meV_per_atom": 28, "magnetic_order": "antiferromagnetic", "kind_of_order_is_decided_in_this_method": false}, "notes_on_the_results": {"notes": ["The parameters are for atoms at rest. Velocities are for the γ ray of 77.3 keV. The splitting has the sign of eQVzz, for the ground level's tabulated quadrupole moment Q of +547 mb (Stone, IAEA, INDC(NDS)-0833, 2021). A site's number counts its element's sites in the structure's order.", "At Au1 the isomer shift comes out as +1.18 mm/s.", "At Au1, a coarser mesh of k-points changes the quadrupole splitting by 0.04 mm/s.", "At Au1 the calculation gives a contact hyperfine field of zero.", "At Au2 the isomer shift comes out as +0.58 mm/s.", "At Au2, a coarser mesh of k-points changes the quadrupole splitting by 0.04 mm/s.", "So its gradient, in 10²¹ V/m², isn't given as a value: Vzz = +0.66 along c and η = 0.", "At Au2 the calculation gives a contact hyperfine field of size 5.4 T.", "By Löwdin's projections in the DFT code, Au1's d orbitals hold 9.74 electrons, and dxy + dx²−y² − (dxz + dyz)/2 − dz² is +0.01, with z along the axis of Vzz; Au2's d orbitals hold 9.69 electrons, and dxy + dx²−y² − (dxz + dyz)/2 − dz² is −0.03, with z along the axis of Vzz. These counts move charge from anions to cations, so they compare only between sites with like neighbours, and to about 0.03 electron. A positive imbalance makes Vzz more positive, but uneven p orbitals, which aren't counted, often outweigh it.", "The isomer shift is against a source in Pt, from the density at the nucleus by a straight line that is fitted to the measured shifts of 12 sites. It misses those by nearly a fifth of their range, so the shift isn't given as a value.", "The remaining notes are on the crystal's structure and ground state.", "The magnetic order is undecided, since the lowest states are too close to rank with confidence. DFT often gives a metal weak moments that the real one lacks, so this one's may not be real.", "Spin–orbit coupling takes the ground state's density of states at the Fermi level from 0.82 to 1.00 per eV per atom. So large a change may come from a sharp peak, and is then unreliable.", "The moments vanish in a run with spin–orbit coupling, so the magnetic order that is given may exist only without it."]}, "run_times": {"this_property": ["r²SCAN single point with electric field gradients (16 atoms, 726 k-points, spin-polarised): 86 s on 16 vCPUs (Intel Xeon).", "r²SCAN single point with electric field gradients on a coarser k-mesh as a check (16 atoms, 392 k-points, spin-polarised): 5.3 min on 4 vCPUs (Intel Xeon).", "r²SCAN single point (16 atoms, 392 k-points, spin-polarised): 43 s on 16 vCPUs (AMD EPYC).", "Together these used 55 vCPU-minutes."]}}